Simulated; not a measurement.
{"formula": "Na3MgIn3Cl8", "space_group": "R-3m", "property": "band gap", "method": {"name": "HSE06, without phonons or spin–orbit coupling, but for the values that name the coupling", "program": "dft", "known_error": "In our tests on 31 oxides and halides of Zn, Cd, Ga, In, Ge, Sn or Sb, HSE06's gap was nearly always narrower than the measured one, by 0.55 eV on average."}, "notes": ["Coordinates of k are in the reciprocal axes of the conventional cell."], "structure": {"cell": {"a": 7.91, "c": 22.26}, "sites": [["Na", "9d", 0.5, 0, 0.5], ["Mg", "3b", 0, 0, 0.5], ["In", "9e", 0.5, 0, 0], ["Cl", "6c", 0, 0, 0.2359], ["Cl", "18h", 0.1522, 0.8478, 0.5647]], "relaxed_in": "r²SCAN+rVV10", "starting_structure": "a calculated one from the Alexandria database"}, "values": {"band_gap_eV": 3.07, "gap_type": "indirect", "valence_top_at": "zone-boundary point k = (0, 0, 1.5)", "conduction_bottom_at": "Γ", "least_direct_gap_eV": 3.48, "least_direct_gap_at": "zone-boundary point k = (0, 0, 1.5)", "band_gap_with_spin_orbit_eV": 3.06}, "ground_state": {"method": "r²SCAN+rVV10", "program": "dft", "energy_above_hull_meV_per_atom": 52, "band_gap_eV": 2.54, "magnetic_order": "none"}, "notes_on_the_results": {"notes": ["The gap with spin–orbit coupling is HSE06's, less the 0.01 eV that the coupling takes from the gap in r²SCAN on this structure."]}, "run_times": {"this_property": ["HSE06 single point with band energies (15 atoms, 25 k-points, bands at 4 k-points): 54 s on 16 vCPUs (Intel Xeon).", "r²SCAN single point, 2 runs (15 atoms): 8 s (25 k-points) and 17 s (100 k-points) on 4 vCPUs (Intel Xeon).", "r²SCAN single point with band energies (15 atoms, 25 k-points, bands at 38 k-points): 7 s on 16 vCPUs (Intel Xeon).", "r²SCAN single point with band energies (15 atoms, 25 k-points, bands at 6 k-points): 11 s on 4 vCPUs (Intel Xeon).", "r²SCAN+SOC single point with band energies (15 atoms, 25 k-points, with a search for the band edges over many further k-points): 26 s on 16 vCPUs (Intel Xeon).", "Together these used 26 vCPU-minutes.", "Of these, the runs added for a study of the band edges with spin–orbit coupling (methods run: r²SCAN, r²SCAN+SOC) used 11 vCPU-minutes.", "A calculation may also rest on runs that weren't added for it."]}}